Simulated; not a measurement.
{"formula": "LuNi2B2C", "space_group": "I4/mmm", "property": "relaxed structure and ground state", "method": {"name": "rVV10", "program": "VASP 6.6.1", "in_general": "The crystal is relaxed with density functional theory in VASP, a plane-wave PAW code, using rVV10, a nonlocal van der Waals functional, with spin. DFT starts from a learned potential's guess (PET-MAD or PET-OMat) where that lies near the starting structure, and from the starting structure too where the guess goes far. A few collinear magnetic orders are tried wherever a moment survives, and the relaxation keeps the starting symmetry unless such an order lowers it. All this is at 0 K, for perfectly ordered crystals, without zero-point energy, spin–orbit coupling or a Hubbard U. VASP gives the energies, forces and stresses, and our own optimiser moves the atoms and the cell, with the stress corrected for the finite cutoff."}, "structure": {"cell": {"a": 3.494, "c": 10.57}, "sites": [["Lu", "2a", 0, 0, 0], ["Ni", "4d", 0, 0.5, 0.25], ["B", "4e", 0, 0, 0.3595], ["C", "2b", 0, 0, 0.5]], "relaxed_in": "rVV10", "starting_structure": "a calculated one from the Materials Project", "before_relaxation": {"space_group": "I4/mmm", "cell": {"a": 3.466, "c": 10.546}, "sites": [["Lu", "2a", 0, 0, 0], ["Ni", "4d", 0, 0.5, 0.25], ["B", "4e", 0, 0, 0.359], ["C", "2b", 0, 0, 0.5]]}}, "values": {"volume_Å3_per_atom": 10.75, "density_g_per_cm3": 8.39, "formation_energy_eV_per_atom": -0.459, "band_gap_eV": 0.0, "magnetic_order": "none"}, "notes_on_the_results": {"notes": ["Relaxed LuNi₂B₂C: space group I4/mmm, 6 atoms in the primitive cell, 10.75 Å³ per atom, 8.39 g/cm³", "Neighbours: Lu has 4 C at 2.47 Å, 8 B at 2.88 Å, 8 Ni at 3.17 Å and 4 Lu at 3.49 Å. Ni has 4 B at 2.10 Å, 4 Ni at 2.47 Å and 4 Lu at 3.17 Å [NiB₄ tetrahedron]. B has 1 C at 1.49 Å and 4 Ni at 2.10 Å. C has 2 B at 1.49 Å (180° apart) and 4 Lu at 2.47 Å.", "Formation energy: −0.459 eV per atom, from hcp Lu (space group P6_3/mmc), ferromagnetic fcc Ni (space group Fm-3m), α-rhombohedral B (space group R-3m) and graphite (space group P6_3/mmc).", "Magnetism: no moments. No lower state came from starting with parallel or opposed spins.", "Band gap (rVV10): none, so it is a metal. The density of states at the Fermi level, averaged over about 0.1 eV, is 0.60 per eV per atom."]}, "run_times": {"this_calculation": ["VASP, rVV10 single point, 12 runs: from 24 s (6 atoms, 392 k-points, light settings) to 2.7 min (12 atoms, 200 k-points, spin-polarised, light settings) on 16 vCPUs, summing to 15 min.", "The learned potential PET-OMat, finite-difference Hessian to precondition DFT's relaxation, 2 runs (6 atoms): 4 to 7 s each on 4 vCPUs.", "VASP, rVV10 relaxation, 2 runs (6 atoms): 90 s (288 k-points, 3 steps) and 2.8 min (800 k-points, 4 steps) on 16 vCPUs (AMD EPYC).", "VASP, rVV10 single point with band energies (6 atoms, 800 k-points, bands at 172 k-points): 76 s on 16 vCPUs (AMD EPYC).", "Together these used 5.4 vCPU-hours."]}}